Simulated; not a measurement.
{"formula": "Ta4RhC2", "space_group": "Cmcm", "property": "relaxed structure and formation energy", "method": {"name": "r²SCAN", "program": "dft", "known_error": "On alloys and other crystals with few anions or none in our tests, it missed measured formation enthalpies by 0.05 eV per atom and volumes by 1.5% on average. Its competing phases and elements may have used any of our builds. Put on one zero, their energies agreed within 0.13 meV per atom in nine of ten, but about one magnetic run in fifty ended in another state."}, "notes": ["A learned potential took the relaxation's first steps, and DFT finished it. No distortion of lower symmetry was looked for, except any that an order of spins or orbitals brings, so the crystal may be unstable against one.", "The values with spin–orbit coupling rest on a further run, with no atom moved. All the others leave it out.", "The hull is built from a list of measured and predicted phases of these elements, in the same method. Most of those were relaxed by a learned potential and then loosely by DFT, which in a few left the potential's cell as it was.", "In our tests the cohesive energies of 22 transition metals missed by 0.4 eV per atom on average, and a compound carries its elements' errors in proportion.", "The states at the Fermi level are averaged over about 0.1 eV.", "A label such as Ta1 counts that element's sites, in the structure's order.", "The formation energy is relative to bcc Ta, fcc Rh and graphite.", "Our list of phases has no other structure of this formula, so none was compared."], "values": {"formation_energy_eV_per_atom": -0.618, "energy_above_hull_meV_per_atom": 74, "cohesive_energy_eV_per_atom": 8.12, "band_gap_eV": 0.0, "states_at_fermi_level_per_eV_per_atom": 0.46, "unenhanced_sommerfeld_coefficient_mJ_per_K2_per_mol_of_atoms": 1.08, "density_g_per_cm3": 14.64, "volume_Å3_per_atom": 13.78, "magnetic_order": "none", "formation_energy_with_spin_orbit_eV_per_atom": -0.621, "band_gap_with_spin_orbit_eV": 0.0, "states_at_fermi_level_with_spin_orbit_per_eV_per_atom": 0.46, "dimensions_of_bonding": 3, "is_polar": false, "nearest_neighbours_Å": {"Ta–C": 2.18, "Ta–Rh": 2.58}, "neighbours": {"Ta1": "4 C at 2.25 Å, 2 Rh at 3.05 Å and 12 Ta at 3.09 to 3.36 Å", "Ta2": "2 C at 2.21 Å (151° apart), 3 Rh (2 at 2.58 and 1 at 3.33 Å) and 10 Ta (4 at 3.00, 2 at 3.18 and 4 at 3.36 Å)", "Ta3": "3 C (2 at 2.18 and 1 at 2.19 Å), 2 Rh at 2.65 Å and 10 Ta at 2.91 to 3.24 Å", "Rh": "9 Ta (6 at 2.58 to 2.65 and 3 at 3.05 to 3.33 Å) and 2 Rh at 3.18 Å", "C": "6 Ta at 2.18 to 2.25 Å [CTa₆ octahedron, angles 84 to 98°]"}, "lowest_mixture_of_other_formulas": [{"formula": "Ta2C", "space_group": "P-3m1", "share_of_atoms": 0.643, "formation_energy_eV_per_atom": -0.698, "structure_is_from": "the Materials Project"}, {"formula": "TaRh3", "space_group": "Pm-3m", "share_of_atoms": 0.191, "formation_energy_eV_per_atom": -0.649, "structure_is_from": "the Materials Project"}, {"formula": "Ta4C3", "space_group": "R-3m", "share_of_atoms": 0.167, "formation_energy_eV_per_atom": -0.715, "structure_is_from": "our own calculations"}], "energy_above_that_mixture_meV_per_atom": 74}, "structure": {"cell": {"a": 3.176, "b": 10.736, "c": 11.317}, "sites": [["Ta", "4a", 0, 0, 0], ["Ta", "4c", 0, 0.4176, 0.25], ["Ta", "8f", 0, 0.2646, 0.6068], ["Rh", "4c", 0, 0.1073, 0.25], ["C", "8f", 0, 0.3658, 0.0611]], "relaxed_in": "r²SCAN", "before_relaxation": {"source": "a calculated one from the Alexandria database", "space_group": "Cmcm", "cell": {"a": 3.192, "b": 10.811, "c": 11.381}, "sites": [["Ta", "4a", 0, 0, 0], ["Ta", "4c", 0, 0.4171, 0.25], ["Ta", "8f", 0, 0.2643, 0.6065], ["Rh", "4c", 0, 0.107, 0.25], ["C", "8f", 0, 0.3658, 0.0609]]}}, "notes_on_the_results": {"notes": ["Through its 4 C, Ta1 shares edges with 4 Ta, and corners with 12 Ta (Ta–C–Ta 93 to 176°). Through its 2 C, Ta2 shares corners with 10 Ta (Ta–C–Ta 86 to 165°). Through its 3 C, Ta3 shares edges with 3 Ta, and corners with 9 Ta (Ta–C–Ta 86 to 176°). That count leaves out Rh.", "No lower state came from starting with parallel or opposed spins."]}, "run_times": {"relaxation_and_ground_state": ["The learned potential PET-MAD, first guess at the structure, which DFT may not use (14 atoms): 12 s on 4 vCPUs (AMD EPYC).", "r²SCAN single point, 2 runs (14 atoms): 12 s (48 k-points, spin-polarised) and 16 s (192 k-points, light settings) on 4 vCPUs (AMD EPYC).", "r²SCAN single point, 9 runs: from 8 s (14 atoms, 576 k-points) to 27 s (28 atoms, 96 k-points, spin-polarised, light settings) on 16 vCPUs (AMD EPYC), summing to 2.4 min.", "r²SCAN relaxation (14 atoms, 192 k-points, 5 steps): 11 s on 16 vCPUs (AMD EPYC).", "r²SCAN single point with band energies (14 atoms, 240 k-points, bands at 234 k-points): 15 s on 16 vCPUs (AMD EPYC).", "r²SCAN single point with density of states (14 atoms, 96 k-points, 768-point k-mesh for the density of states): 11 s on 16 vCPUs (AMD EPYC).", "r²SCAN+SOC single point with density of states (14 atoms, 96 k-points, 768-point k-mesh for the density of states): 27 s on 16 vCPUs (AMD EPYC).", "Together these used 58 vCPU-minutes."]}}